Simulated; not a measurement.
{"step": "RuCp2* + O* → Ru(Cp)* + cyclo[CH(O)CHCHCHCH]*", "abbreviations": {"Cp": "cyclopentadienyl, C5H5"}, "face": "Ru(0001)", "about": "Part of a network of reactions for the thermal atomic layer deposition of Ru on itself. The slab was cut from the crystal at rev-vdW-DF2's lattice (a = 2.711, c = 4.276 Å), and is 6.4 Å thick, with its lowest 50% of atoms held. In rev-vdW-DF2's tests of this slab with Cl, CO and an adatom, a finer k-mesh than the energies' moved an energy of adsorption by up to 0.01 eV (0.5%), a wider cell (where the site was the same) by 0.01 eV (0.6%), and more held layers by 0.07 eV (3.3%), where the percentages are of those energies' mean size.", "method": "Plane-wave PAW DFT in our DFT code. rev-vdW-DF2 made the structures and vibrations, from starts that learned potentials proposed, and r²SCAN+rVV10, optB88-vdW and RPBE are single points on those structures. optB88-vdW is close kin to rev-vdW-DF2, so their agreement shows little, and RPBE has no dispersion, so it binds large fragments too weakly. A star marks what is adsorbed. Each fragment is alone in its cell on a clean face, where a film that grows is crowded and rough. Energies are electronic, with no zero-point energy unless they say so. The slab is Ru100, with its lowest 50 atoms held, in a cell of 1.59 nm² by 27.5 Å, with a dipole correction. Its k-mesh is 2×2 shifted for structures and 3×3 shifted for energies, which are extrapolated from a Gaussian smearing of 0.2 eV. Each energy had a search for lower electronic states. rev-vdW-DF2's also tested for a magnet, and the other methods have spin only where it found one. Wavenumbers are with the slab held still, so by the reduced mass the stretch of a bond to one of its atoms is too low, by up to about half where that atom is much the lighter. Reactants and products are each at their lowest found, and apart, from runs that aren't among those timed here. For a metal complex that any cycle doses, a whole silane, H2, O2, O3 and N2O, that is only among the forms in which it lands from the gas. Atoms count as bonded within 1.22 times the sum of their covalent radii plus 0.1 Å, and hollows of different stacking aren't told apart.", "search": "The learned potential PET-MAD began 64 scans, and refined the lowest. Another learned potential climbed from 32 copies of the lowest tops. DFT tried 3 of the lowest paths, and a lower one may exist. Moves between sites and conformers are taken to be faster than the step. One calculator jumped between all these structures, which is the likely cause of any warning on its trajectory's energy.", "known_errors": ["Against 15 barriers of small molecules on Ru, Rh, Ir and NiAl, derived from measurements (three are those of functionals that match molecular beams, one of them RPBE), the mean absolute error was 0.41 eV (46% of the mean size) in rev-vdW-DF2, 0.50 (55%) in r²SCAN+rVV10, 0.35 (39%) in optB88-vdW and 0.16 (18%) in RPBE. On average rev-vdW-DF2 put the 7 from the gas 0.56 eV (77%) too low, the 5 splittings on the surface 0.29 eV (31%) too low and the 3 recombinations 0.28 eV (22%) too high. In rev-vdW-DF2, 29 differences between them of over 0.2 eV (0.87 on average) were 58% off, and 86% had the right sign. So rev-vdW-DF2 missed our pass mark (0.2 eV and 25%, with differences under 50% off and 85% right in sign). RPBE met it. Trends between faces are barely tested. No measured case had a halogen, a precursor or a large ligand, or was on Mo or a silicide.", "In all 26 whole reactions that were checked against tabulated enthalpies (of metal halides, carbonyls and RuO₄), all four methods put the way from the gaseous precursor to the film too far uphill, by a mean 1.6 to 1.9 eV a molecule (47% to 57% of the mean size). Their spread doesn't show this error, and how it's shared among the steps is unknown.", "A random 162 steps were searched again on PET-MAD alone, about three times as hard and from another seed. In rev-vdW-DF2 its top was over 0.1 eV lower (about 14% of a typical barrier) in 24, and that much higher in 11. Only 10 of the lower ones were converged saddles that lead to the products, and those were at most 0.5 eV lower.", "As a test of the program alone, VASP made r²SCAN+rVV10 single points on the same structures for 1099 steps of smaller fragments without spin. Its barriers differed from our DFT code's by a mean 0.004 eV (0.6% of their mean size), and by at most 0.03."], "outcome": "On the lowest proposed path DFT couldn't converge this step's saddle, so the barrier is only an estimate, which may be too high or too low. The top is no stationary point: DFT relaxed it with its reacting coordinates held where PET-MAD's path was highest, and with springs on any other bond within the adsorbate that was about to part. ", "reaction_energy_eV": {"rev-vdW-DF2": -0.83, "r²SCAN+rVV10": -0.81, "optB88-vdW": -0.84, "RPBE": -0.46, "range": "0.38 eV, 52% of their mean size (0.03 eV without RPBE)", "signs": "agree"}, "in_rev-vdW-DF2": {"apart": {"RuCp2*": "C to 1 Ru (×3)", "O*": "O to 3 Ru", "Ru(Cp)*": "Ru to 3 Ru", "cyclo[CH(O)CHCHCHCH]*": "O to 1 Ru; C to 1 Ru (×3); C to 2 Ru"}, "at_the_top": {"bonds_to_the_slab_Å": {"C12–Ru(s)": [2.23], "C14–Ru(s)": [2.13], "C18–Ru(s)": [2.18], "C20–Ru(s)": [2.53], "O22–Ru(s)": [2.0, 2.0, 2.02]}, "own_bonds_Å": {"Ru1–C2": 2.18, "Ru1–C4": 2.17, "C2–C4": 1.44, "Ru1–C6": 2.13, "C4–C6": 1.43, "Ru1–C8": 2.09, "C6–C8": 1.45, "Ru1–C10": 2.13, "C2–C10": 1.43, "C8–C10": 1.45, "Ru1–C14": 2.22, "C12–C14": 1.5, "Ru1–H15": 1.97, "C14–H15": 1.14, "Ru1–C16": 2.26, "C14–C16": 1.49, "C16–C18": 1.47, "C12–C20": 1.45, "C18–C20": 1.44}, "bader_charge_e": -0.96, "bader_charges_e": {"Ru1": 0.57, "C2": -0.1, "C4": -0.1, "C6": -0.08, "C8": -0.09, "C10": -0.08, "C12": -0.14, "C14": -0.28, "C16": -0.23, "C18": -0.13, "C20": -0.11, "O22": -0.89}, "work_function_eV": {"clean": 5.29, "with_it": 4.04}, "d_band_centre_of_the_bonded_atoms_when_clean_eV": -1.46, "largest_move_of_a_slab_atom_Å": 0.11, "wavenumbers_cm-1": "25 27 48 59 70 84 91 138 172 230 278 373 377 381 394 403 446 452 523 546 560 610 671 711 743 765 785 792 795 803 815 826 845 861 870 874 888 911 956 973 981 986 1021 1032 1035 1089 1157 1192 1235 1250 1306 1313 1326 1338 1380 1392 2578 2721 3058 3070 3078 3098 3126 3131 3139 3150", "structure_Å": "Ru1 0.00 0.00 4.03; C2 -0.84 -0.91 5.81; H3 -0.30 -1.55 6.50; C4 -0.95 0.52 5.91; H5 -0.50 1.15 6.68; C6 -1.72 0.99 4.80; H7 -1.98 2.02 4.58; C8 -2.09 -0.16 4.00; H9 -2.68 -0.14 3.08; C10 -1.54 -1.33 4.64; H11 -1.65 -2.36 4.28; C12 2.46 -0.32 2.17; H13 3.00 -1.09 2.71; C14 0.97 -0.32 2.05; H15 0.33 -1.17 2.48; C16 0.53 1.10 2.13; H17 -0.51 1.50 2.06; C18 1.73 1.95 2.18; H19 1.74 2.97 2.54; C20 2.87 1.07 2.20; H21 3.87 1.40 2.51; O22 1.89 4.99 1.21; Ru(s) 3.23 -0.48 0.08; Ru(s) 0.52 -0.50 -0.02; Ru(s) 1.91 1.90 0.01; Ru(s) 0.45 4.22 0.05; Ru(s) 3.33 4.22 0.06; Ru(s) 1.89 6.66 0.08"}}, "notes": ["RuCp2* is taken as it lands from the gas, with no full bond from its Ru to the slab. A form with one may be much lower, and may be the one in which it lands on another face.", "Whatever has over nine atoms other than H is in a wider cell than the rest. Each energy is taken against its own cell's clean slab."], "run_times": ["a search for a fragment's poses with the learned potential PET-MAD (121 atoms): 428 s on 16 vCPUs (AMD EPYC).", "a search for a step's saddles with the learned potential PET-MAD (122 atoms): 5,316 s on 16 vCPUs (AMD EPYC).", "rev-vdW-DF2 search for a saddle and its ends in our DFT code, with the learned potential PET-MAD choosing the steps (122 atoms): 12,825 s on 16 vCPUs (AMD EPYC).", "rev-vdW-DF2 relaxation of a slab in our DFT code (100 atoms): 82 s on 16 vCPUs (AMD EPYC).", "rev-vdW-DF2 single point on a slab in our DFT code, with a search for lower electronic states, 3 runs (100 to 122 atoms): 43 to 1,681 s each on 16 vCPUs (AMD EPYC).", "r²SCAN+rVV10 single point on a slab in our DFT code, with a search for lower electronic states, 2 runs (100 to 122 atoms): 330 to 561 s each on 16 vCPUs (AMD EPYC).", "optB88-vdW single point on a slab in our DFT code, with a search for lower electronic states, 2 runs (100 to 122 atoms): 94 to 247 s each on 16 vCPUs (AMD EPYC).", "RPBE single point on a slab in our DFT code, with a search for lower electronic states, 2 runs (100 to 122 atoms): 73 to 186 s each on 16 vCPUs (AMD EPYC).", "searches for saddles and their ends with a learned potential, and not DFT (122 atoms): 34 s on one shared H100.", "rev-vdW-DF2 force constants of an adsorbate by finite differences in our DFT code, 4 runs (122 atoms): 1,648 to 2,347 s each on 16 vCPUs (AMD EPYC)."]}